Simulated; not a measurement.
{"formula": "YbMn6Ge6", "space_group": "Amm2", "property": "relaxed structure and formation energy", "method": {"name": "r²SCAN", "program": "dft", "known_error": "On magnetic metals in our tests, it missed measured formation enthalpies by 0.08 eV per atom and volumes by 2% on average."}, "notes": ["A learned potential took the relaxation's first steps, and DFT finished it. No distortion of lower symmetry was looked for, except any that an order of spins or orbitals brings, so the crystal may be unstable against one.", "The values with spin–orbit coupling rest on a further run, with no atom moved and the spins started along c. All the others leave it out.", "The hull is built from a list of measured and predicted phases of these elements, in the same method. Most of those were relaxed by a learned potential and then loosely by DFT, which in a few left the potential's cell as it was.", "In our tests the cohesive energies of 22 transition metals missed by 0.4 eV per atom on average, and a compound carries its elements' errors in proportion.", "The states at the Fermi level are averaged over about 0.1 eV.", "A label such as Mn1 counts that element's sites, in the structure's order.", "The formation energy is relative to fcc Yb, antiferromagnetic δ-Mn (lower in r²SCAN than its usual form) and diamond Ge.", "r²SCAN binds trivalent Yb too weakly, by about 0.6 eV for each Yb atom beyond its usual error, and divalent YbCl₂ by 0.4, in our tests against measurement. It also puts Yb's filled 4f levels too high, which narrows the gap of a compound of divalent Yb or closes it.", "r²SCAN can give a metal moments that are too large, or that the real one lacks, and can choose the wrong order.", "r²SCAN's large moments on Mn made several metals' volumes over 5% too large in our tests."], "caution": "Some of these results are doubtful; see the notes after them.", "values": {"formation_energy_eV_per_atom": -0.257, "energy_above_hull_meV_per_atom": 50, "cohesive_energy_eV_per_atom": 3.69, "band_gap_eV": 0.0, "states_at_fermi_level_per_eV_per_atom": 0.4, "unenhanced_sommerfeld_coefficient_mJ_per_K2_per_mol_of_atoms": 0.94, "density_g_per_cm3": 7.7, "volume_Å3_per_atom": 15.56, "magnetic_order": "antiferromagnetic", "kind_of_order_is_decided_in_this_method": true, "net_moment_μB_per_formula_unit": 0.0, "formation_energy_with_spin_orbit_eV_per_atom": -0.26, "band_gap_with_spin_orbit_eV": 0.0, "states_at_fermi_level_with_spin_orbit_per_eV_per_atom": 0.71, "dimensions_of_bonding": 3, "is_polar": false, "nearest_neighbours_Å": {"Ge–Ge": 2.51, "Mn–Ge": 2.53, "Yb–Ge": 2.81}, "neighbours": {"Yb": "8 Ge at 2.81 to 3.13 Å and 12 Mn (8 at 3.35 and 4 at 3.42 Å)", "Mn1": "6 Ge at 2.55 to 2.79 Å and 4 Mn (2 at 2.66 and 2 at 2.69 Å)", "Mn2": "6 Ge at 2.53 to 2.83 Å, 4 Mn at 2.66 to 2.70 Å and 2 Yb at 3.35 Å", "Ge1": "6 Mn (4 at 2.55 and 2 at 2.59 Å), 1 Ge at 3.01 Å and 3 Yb (2 at 3.09 and 1 at 3.11 Å)", "Ge2": "6 Mn (4 at 2.56 and 2 at 2.58 Å), 3 Ge (1 at 3.01 and 2 at 3.14 Å) and 3 Yb (2 at 3.08 and 1 at 3.13 Å)", "Ge3 and Ge4": "6 Mn at 2.53 to 2.56 Å and 2 Ge at 3.02 Å", "Ge5": "1 Ge at 2.51 Å, 6 Mn (2 at 2.75, 2 at 2.79 and 2 at 2.83 Å) and 1 Yb at 2.81 Å"}, "lowest_mixture_of_other_formulas": [{"formula": "Mn5Ge3", "space_group": "P6_3/mcm", "share_of_atoms": 0.492, "formation_energy_eV_per_atom": -0.193, "structure_is_from": "the Materials Project"}, {"formula": "YbMn2Ge2", "space_group": "I4/mmm", "share_of_atoms": 0.385, "formation_energy_eV_per_atom": -0.552, "structure_is_from": "the Materials Project"}, {"formula": "Ge", "share_of_atoms": 0.123}], "energy_above_that_mixture_meV_per_atom": 50}, "structure": {"cell": {"a": 8.126, "b": 5.386, "c": 9.246}, "sites": [["Yb", "2a", 0, 0, 0], ["Mn", "4c", 0.2587, 0, 0.4988], ["Mn", "8f", 0.248, 0.2492, 0.2505], ["Ge", "2a", 0, 0, 0.3359], ["Ge", "2a", 0, 0, 0.661], ["Ge", "2b", 0.5, 0, 0.3211], ["Ge", "2b", 0.5, 0, 0.6745], ["Ge", "4c", 0.3458, 0, 0.0053]], "relaxed_in": "r²SCAN", "before_relaxation": {"source": "a calculated one from the Materials Project", "space_group": "P6/mmm", "cell": {"a": 5.187, "c": 8.132}, "sites": [["Yb", "1a", 0, 0, 0], ["Mn", "6i", 0.5, 0, 0.2507], ["Ge", "2c", "1/3", "2/3", 0], ["Ge", "2d", "1/3", "2/3", 0.5], ["Ge", "2e", 0, 0, 0.341]]}}, "notes_on_the_results": {"notes": ["The crystal's structure is within 0.1 Å of space group Cmmm.", "The crystal's relaxation began in space group P6/mmm with 13 atoms in the primitive cell, and didn't keep that symmetry.", "Another structure of this formula, one from the Materials Project in space group P6/mmm, lies 8 meV per atom above the crystal.", "Spin–orbit coupling's change in the states at the Fermi level is so large that it may come from a sharp peak in the density of states, and is then unreliable."]}, "run_times": {"relaxation_and_ground_state": ["r²SCAN single point, 9 runs (13 atoms): from 32 s (320 k-points, light settings) to 2.9 min (384 k-points, spin-polarised, light settings) on 4 vCPUs (AMD EPYC), summing to 20 min.", "r²SCAN single point, 27 runs (spin-polarised): from 40 s (26 atoms, 192 k-points, light settings) to 6.0 min (13 atoms, 320 k-points, light settings) on 16 vCPUs (AMD EPYC), summing to 71 min.", "r²SCAN relaxation, 7 runs (spin-polarised): from 2.0 min (13 atoms, 320 k-points, 5 steps) to 14 min (26 atoms, 108 k-points, 9 steps) on 16 vCPUs, summing to 39 min.", "r²SCAN relaxation, with its SCF unconverged (13 atoms, 245 k-points, spin-polarised): 66 s on 16 vCPUs (AMD EPYC).", "r²SCAN single point with band energies (26 atoms, 300 k-points, bands at 120 k-points, spin-polarised): 17 min on 16 vCPUs (AMD EPYC).", "r²SCAN single point with density of states (26 atoms, 54 k-points, 432-point k-mesh for the density of states, spin-polarised): 7.5 min on 16 vCPUs (AMD EPYC).", "r²SCAN+SOC single point with density of states (26 atoms, 54 k-points, 432-point k-mesh for the density of states): 47 min on 16 vCPUs (AMD EPYC).", "Together these used 50 vCPU-hours."]}}